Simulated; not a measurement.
{"formula": "Y6Al2SiS14", "space_group": "P3", "property": "second-order optical susceptibility", "method": {"name": "r²SCAN perturbation theory to third order, for the electrons at low frequency with the ions held", "program": "The DFT code, with our own scripts for the figures over directions", "known_error": "In our tests on 17 crystals with gaps over 1.5 eV in r²SCAN, a main entry was typically 15% from the one measured with infrared light and at worst 3 times it, in NaNO₂, and small entries were far rougher."}, "notes": ["The response has local fields but no excitons, and keeps r²SCAN's own gap, which is about 2.9 eV on its k-mesh, though a mesh can miss the band edges.", "d is half of χ⁽²⁾, in Voigt's notation with x along a and z along c. Symmetry, and Kleinman's at low frequency, gives the entries that aren't listed, and all change sign in the inverted crystal.", "A powder's d is Kurtz and Perry's root mean square over orientations, which ignores phase matching. The largest d is a size, without its sign.", "Miller's ratio is the powder's d over the cube of the mean linear susceptibility.", "The remaining notes are on the crystal's structure and ground state.", "The gap in r²SCAN is typically 20 to 30% too narrow, by our tests."], "values": {"powder_d_pm_per_V": 3.12, "largest_d_with_pump_and_harmonic_polarised_alike_pm_per_V": 6.63, "light_polarised_for_that_d": "along c", "d_pm_per_V": {"d33": 6.63, "d11": 1.87, "d31": -1.51, "d22": 0.95}, "refractive_indices_for_light_polarised": {"across c": 2.527, "along c": 2.501}, "miller_ratio_pm_per_V": 0.021}, "structure": {"cell": {"a": 9.699, "c": 5.924}, "sites": [["Y", "3d", 0.1132, 0.2986, 0], ["Y", "3d", 0.4729, 0.4383, 0.513], ["Al", "1a", 0, 0, 0.5845], ["Al", "1b", "1/3", "2/3", 0.6898], ["Si", "1c", "2/3", "1/3", 0.0895], ["S", "1a", 0, 0, 0.2114], ["S", "1c", "2/3", "1/3", 0.7319], ["S", "3d", 0.0981, 0.5684, 0.9243], ["S", "3d", 0.1862, 0.4243, 0.4586], ["S", "3d", 0.2417, 0.146, 0.7403], ["S", "3d", 0.4373, 0.1893, 0.2344]], "relaxed_in": "r²SCAN", "starting_structure": "a calculated one from the Materials Project"}, "ground_state": {"method": "r²SCAN", "program": "dft", "energy_above_hull_meV_per_atom": 5, "magnetic_order": "none"}, "run_times": {"this_property": ["r²SCAN DFPT Raman tensors and χ⁽²⁾ with their ground state (23 atoms, 12 k-points, 45-point k-mesh for the density and further k-points of its own for the field's response): 5.6 min on 16 vCPUs (Intel Xeon)."]}}